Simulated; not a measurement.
{"formula": "BaCaMoF7", "space_group": "P2_1/c", "property": "refractive index and optical absorption", "method": {"name": "r²SCAN+U by independent particles, moved to HSE06's gap, without excitons, local fields, phonons or spin–orbit coupling", "program": "dft", "known_error": "We have no test on magnets, and in our tests on 54 other crystals with direct gaps over 1.2 eV, it missed the refractive index measured below the gap by 3% on average."}, "notes": ["In a magnet one shift for all transitions is crude, and those within an ion's own shell, which colour many such crystals, are missing.", "The onsets share the error of HSE06's gap. In our one test on a magnet of a 4d or 5d metal HSE06's gap was about 2 eV wider than the measured one, and in 44 magnetic insulators of 3d metals it missed by 0.7 eV on average.", "The remaining notes are on the crystal's structure and ground state.", "The gap in r²SCAN+U may be too narrow, but a U on Mo or W can also open a gap in a crystal that is really a metal.", "r²SCAN+U can choose the wrong magnetic order, or give one to a crystal that really has none."], "caution": "Some of these results are doubtful; see the notes after them.", "values": {"refractive_index_at_long_wavelengths": 1.58, "electronic_permittivity": 2.49, "refractive_index_at_589_nm": 1.59, "refractive_index_at_589_nm_by_polarisation": {"at 32° from a": 1.58, "along b": 1.59, "at 33° from c": 1.6}, "birefringence_at_long_wavelengths": 0.016, "birefringence_at_589_nm": 0.017, "abbe_number": 65, "onset_of_direct_absorption_at_1_per_μm_eV": 6.76, "onset_above_band_gap_eV": 2.29, "onset_of_direct_absorption_at_10_per_μm_eV": 8.22, "direct_absorption_at_589_nm_per_μm": 0, "efficiency_of_an_ideal_solar_cell_0.5_μm_thick_by_direct_absorption_percent": 0.0}, "structure": {"cell": {"a": 5.709, "b": 10.952, "c": 9.654, "beta": 90.91}, "sites": [["Ba", "4e", 0.2264, 0.1512, 0.4772], ["Ca", "4e", 0.198, 0.5724, 0.3594], ["Mo", "4e", 0.3063, 0.6558, 0.704], ["F", "4e", 0.0053, 0.7432, 0.7758], ["F", "4e", 0.086, 0.5177, 0.1476], ["F", "4e", 0.1581, 0.508, 0.602], ["F", "4e", 0.2137, 0.7361, 0.519], ["F", "4e", 0.3869, 0.1067, 0.8908], ["F", "4e", 0.4139, 0.5577, 0.8746], ["F", "4e", 0.4891, 0.6928, 0.2749]], "relaxed_in": "r²SCAN+U (U = 2.7 eV on Mo)", "starting_structure": "a calculated one from the Alexandria database"}, "ground_state": {"method": "r²SCAN+U", "program": "dft", "energy_above_hull_meV_per_atom": 24, "magnetic_order": "ferromagnetic", "kind_of_order_is_decided_in_this_method": false}, "notes_on_the_results": {"notes": ["Every transition is moved down by 0.03 eV, which makes the least direct gap 4.93 eV, as in HSE06. The band gap in HSE06 is 4.47 eV, and without a phonon or the flip of a spin nothing is absorbed between the two.", "The transition across r²SCAN+U's least direct gap, at Γ, is forbidden or nearly so: its Kane energy 2|p|²/m is under 0.01 eV. The first transition at that point whose mean Kane energy is 1 eV or more lies 2.93 eV higher.", "Direct absorption that is under 1 per μm, but can still matter in a thick piece, begins at the least direct gap of 4.93 eV.", "Some polarisation reaches 1 per μm at 5.38 eV, but from 5.42 to 6.74 eV none does, and only at 6.85 eV do they all. The first polarisation lies along b and the last at 17° from a, 90° apart. In between, the strongest absorption falls back to 0.05 per μm, at 5.85 eV.", "Up to 12 eV, the mean ε₂, smoothed by 0.1 eV, has peaks of 2.7 at 8.9 eV and 3.4 at 10.7 eV.", "A weaker band lies below the main absorption, and the onset at 1 per μm may be either's.", "The remaining notes are on the crystal's structure and ground state.", "The magnetic order is undecided, since the lowest states are too close to rank with confidence."]}, "run_times": {"this_property": ["HSE06 single point with band energies (40 atoms, 8 k-points, bands at 5 k-points, spin-polarised): 78 s on 16 vCPUs (AMD EPYC).", "PBEsol+U single point (40 atoms, 4 k-points, spin-polarised): 22 s on 4 vCPUs (AMD EPYC).", "HSE06 single point (40 atoms, 8 k-points, spin-polarised): 57 s on 16 vCPUs (AMD EPYC).", "r²SCAN+U single point with independent-particle optics (40 atoms, 72 k-points, 36-point k-mesh for the optics, 358 bands, k·p interpolation between the k-points, spin-polarised): 1.7 min on 16 vCPUs (AMD EPYC).", "r²SCAN+U single point with independent-particle optics (40 atoms, 72 k-points, 1 k-point for the optics, 138 empty bands, spin-polarised): 2.1 min on 16 vCPUs (AMD EPYC).", "Together these used 99 vCPU-minutes."]}}